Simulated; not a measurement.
{"formula": "Li3NdBi2S6", "space_group": "C2/m", "property": "effective masses", "method": {"name": "r²SCAN without spin–orbit coupling or phonons, as the bare bands' conductivity masses, averaged over each edge's carriers at 300 K", "program": "Our DFT code and BoltzTraP2 26.3.1", "known_error": "Without spin–orbit coupling, masses in compounds of Tl, Pb, Bi, Po or At can be far off, and in our tests on two lead chalcogenides were about four times the measured ones or more."}, "notes": ["A carrier's mass is the harmonic mean over directions.", "The distance to the next band is the least at one k-point, among the states within 0.1 eV of the edge.", "Spin–orbit coupling on its heavy atoms can change the masses markedly.", "Real 4f levels, which are left out, can lie within the gap, and then take the place of a band edge.", "Coordinates of k are in the reciprocal axes of the conventional cell.", "The remaining notes are on the crystal's structure and ground state.", "Nd is calculated as trivalent, with its 4f electrons held in the core, so their moment and levels are left out. Its PAW file is pslibrary's, regenerated with an added f projector that was set by agreement with VASP.", "Without spin–orbit coupling, the gap in r²SCAN of a compound of Pb, Bi or Po can be far wider than the real one, as it is in PbTe and Bi₂Te₃.", "With spin–orbit coupling a gap in r²SCAN is usually too narrow, so it needn't be nearer the real one than the gap without.", "The ground state's values with spin–orbit coupling are our DFT code's without it, plus the changes that VASP finds in r²SCAN, since our DFT code can't add it with our PAW files that hold 4f electrons in the core."], "caution": "The crystal's structure or ground state is in some doubt; see the notes after the results.", "values": {"electron_mass_mₑ": 0.61, "electron_masses_by_direction_mₑ": {"at 4° from a": 0.42, "along b": 0.44, "at 4° from the normal to the ab plane": 4.0}, "electron_density_of_states_mass_mₑ": 1.2, "effective_density_of_conduction_states_at_300_K_per_cm3": 3.2e+19, "conduction_bottom_at": "near k = (0, 0, 0.2)", "distance_to_the_next_conduction_band_eV": 0.5, "hole_mass_mₑ": 0.53, "hole_masses_by_direction_mₑ": {"at 11° from a": 0.26, "at 11° from the normal to the ab plane": 0.92, "along b": 1.3}, "hole_density_of_states_mass_mₑ": 0.72, "effective_density_of_valence_states_at_300_K_per_cm3": 1.5e+19, "valence_top_at": "zone-boundary point k = (0, 1, 0)", "distance_to_the_next_valence_band_eV": 0.69}, "structure": {"cell": {"a": 6.921, "b": 12.034, "c": 6.681, "beta": 109.8}, "sites": [["Li", "2a", 0, 0, 0], ["Li", "4g", 0, 0.3177, 0], ["Nd", "2d", 0, 0.5, 0.5], ["Bi", "4h", 0, 0.1652, 0.5], ["S", "4i", 0.2474, 0, 0.7586], ["S", "8j", 0.2472, 0.1675, 0.2406]], "relaxed_in": "r²SCAN", "starting_structure": "a calculated one from the Alexandria database"}, "ground_state": {"method": "r²SCAN", "program": "our DFT code", "energy_above_hull_meV_per_atom": 7, "magnetic_order_without_4f_moments": "none"}, "notes_on_the_results": {"notes": ["The remaining notes are on the crystal's structure and ground state.", "The ground state's band edges weren't searched for again with spin–orbit coupling, so its gap with that may be too wide."]}, "run_times": {"this_property": ["Our DFT code, r²SCAN single point with band energies, 5 runs (12 atoms, 36 k-points): from 8 s (bands at 68 k-points) to 27 s (bands at 320 k-points) on 16 vCPUs (Intel Xeon), summing to 84 s.", "Our DFT code, r²SCAN single point with band energies (12 atoms, 36 k-points, bands at 1 k-point): 8 s on 4 vCPUs (Intel Xeon).", "BoltzTraP2, band interpolation and Boltzmann transport (12 atoms, 4 bands, 584 irreducible k-points): 5 s on 4 vCPUs (AMD EPYC).", "Together these used 23 vCPU-minutes."]}}